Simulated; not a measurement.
{"formula": "BaLa5Te8", "space_group": "I-4", "property": "surface energy and work function", "of": {"face": "(1 0 1)", "terminations": ["Te, with La at 0.12 Å and 2 Te at 1.04 Å beneath it as cut", "La, with Te at 0.64 Å and Ba at 0.83 Å beneath it as cut"]}, "method": {"name": "r²SCAN+rVV10 on a slab", "program": "dft", "known_error": "In our r²SCAN tests, work functions were 0.2 eV too low on average and up to 0.7 (37 faces of 16 crystals), and five elements' mean surface energies within 21% of measurement; compounds' are untested."}, "notes": ["The surface stress is rough: in our test on one face of a metal, it went from 0.8 to 1.9 N/m with the mesh and the thickness.", "The cut breaks 13.4 La–Te (3.24 to 3.50 Å) and 4.5 Ba–Te (3.38 to 3.54 Å) bonds per nm², for the two new faces together.", "The slab's two sides differ, so its energy and stress are their means, and any pair of numbers is in the order of the terminations.", "The slab is bare and stoichiometric. A learned potential (PET-OMat) chose its cut and starting positions, from which r²SCAN+rVV10 relaxed it, with its middle held. A reconstruction may have been missed, and no other thickness was tried.", "The values leave out spin–orbit coupling."], "values": {"mean_surface_energy_J_per_m2": 0.75, "work_function_eV": [3.7, 2.4], "mean_tensile_surface_stress_averaged_over_directions_N_per_m": 0.0, "outer_atoms_move_out_from_slab_middle_A": [{"Te": -0.01}, {"La": -0.67}]}, "structure": {"cell": {"a": 9.775, "c": 9.727}, "sites": [["Ba", "2a", 0, 0, 0], ["La", "2c", 0, 0.5, 0.25], ["La", "8g", 0.1271, 0.2514, 0.6278], ["Te", "8g", 0.0752, 0.1781, 0.3072], ["Te", "8g", 0.0784, 0.3333, 0.9497]], "relaxed_in": "r²SCAN+rVV10", "starting_structure": "a calculated one from the Alexandria database", "slab": {"atoms": 28, "thickness_A": 13.8, "surface_cell": {"a": 8.45, "b": 8.45, "gamma": 109.3}}}, "ground_state": {"method": "r²SCAN+rVV10", "program": "dft", "energy_above_hull_meV_per_atom": 5, "magnetic_order": "none"}, "notes_on_the_results": {"notes": ["Another cut of this face gives 0.73 J/m², as the mean of its two sides.", "The remaining notes are on the crystal's structure and ground state.", "The ground state's Fermi level lies about 0.3 eV above a gap of about 1.5 eV, with 1 electron between them for every 14 atoms."]}, "run_times": {"this_property": ["The learned potential PET-OMat, first guess at the structure, which DFT may not use (14 atoms): 9 s on 4 vCPUs (AMD EPYC).", "The learned potential PET-OMat, screening and relaxations of candidate slabs, 3 runs (at most 112 atoms): from 49 s (1 face) to 3.9 min (12 faces) on 16 vCPUs (Intel Xeon), summing to 5.8 min.", "r²SCAN+rVV10 relaxation in a fixed cell (42 atoms, 16 k-points, cell with vacuum, 5 steps): 10 min on 16 vCPUs (Intel Xeon).", "r²SCAN+rVV10 single point (42 atoms, 36 k-points, cell with vacuum): 2.4 min on 16 vCPUs (AMD EPYC).", "r²SCAN+rVV10 single point (14 atoms, 504 k-points): 7 s on one H100 GPU.", "r²SCAN+rVV10 relaxation in a fixed cell, 6 runs (cell with vacuum): from 83 s (42 atoms, 16 k-points, 4 steps) to 5.5 min (42 atoms, 16 k-points, 11 steps) on 16 vCPUs, summing to 19 min.", "r²SCAN+rVV10 single point, 9 runs: from 72 s (14 atoms, 490 k-points) to 14 min (56 atoms, 28 k-points, cell with vacuum) on 16 vCPUs, summing to 38 min.", "Together these used 20 vCPU-hours and 7 s of an H100.", "These runs were for 7 cuts of its faces together."]}}